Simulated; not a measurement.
{"formula": "TmCo6Ge6", "space_group": "P6/mmm", "property": "plasma frequency and Fermi velocity", "method": {"name": "r²SCAN", "program": "Our DFT code and BoltzTraP2 26.3.1", "known_error": "In our tests on 28 metals, its plasma frequencies missed the measured ones by 13% in the median and were mostly too high, most of all in the magnets Fe and FeSn, at 1.7 and 2.6 times the measured."}, "notes": ["BoltzTraP2 interpolated the bands from 228 irreducible k-points. The sums over the Fermi surface are at 300 K, without spin–orbit coupling, averaged over magnetic domains. The plasma frequency is Drude's, unscreened. All electrons are taken to have one mean free path λ, which isn't calculated. Correlations that make electrons heavier are left out.", "These are the figures of the magnetic order that is given, and can change much with that order.", "The remaining notes are on the crystal's structure and ground state.", "Tm is calculated as trivalent, with its 4f electrons held in the core, so their moment and levels are left out. Its PAW file is pslibrary's, regenerated with an added f projector that was set by agreement with VASP.", "r²SCAN puts the magnetic metals Cr, Fe and Co too low in energy beside many of their compounds, so one that has been made can seem unstable, most of all where that element is among its competing phases.", "A non-collinear magnetic order, of which none was calculated, may be lower.", "r²SCAN can give a metal moments that are too large, or that the real one lacks, and can choose the wrong order."], "structure": {"cell": {"a": 5.049, "c": 7.758}, "sites": [["Tm", "1a", 0, 0, 0], ["Co", "6i", 0.5, 0, 0.2505], ["Ge", "2c", "1/3", "2/3", 0], ["Ge", "2d", "1/3", "2/3", 0.5], ["Ge", "2e", 0, 0, 0.3444]], "relaxed_in": "r²SCAN", "starting_structure": "a calculated one from the Materials Project"}, "values": {"plasma_frequency_eV": 2.26, "rms_fermi_velocity_1e5_m_per_s": 3.42, "resistivity_times_mean_free_path_1e-16_ohm_m2": 35.1, "lowest_plasma_frequency_eV": 1.73, "highest_plasma_frequency_eV": 3.06, "resistivity_times_mean_free_path_along_best_axis_1e-16_ohm_m2": 20.1, "resistivity_times_mean_free_path_along_worst_axis_1e-16_ohm_m2": 55.8}, "ground_state": {"method": "r²SCAN", "program": "our DFT code", "energy_above_hull_meV_per_atom": 62, "magnetic_order_without_4f_moments": "antiferromagnetic"}, "notes_on_the_results": {"notes": ["The plasma frequency is 1.73 eV in the ab plane and 3.06 along c, with a root mean square of 2.26. On their own k-mesh, these sums have 0.22 states per eV and atom at the Fermi level.", "The resistivity times λ is 55.8 × 10⁻¹⁶ Ω m² in the ab plane and 20.1 along c, with a harmonic mean of 35.1."]}, "run_times": {"this_property": ["Our DFT code, r²SCAN single point with band energies, 3 runs (13 atoms, 600 k-points, spin-polarised): from 69 s (bands at 93 k-points) to 2.0 min (bands at 320 k-points) on 16 vCPUs (AMD EPYC), summing to 4.8 min.", "BoltzTraP2, band interpolation and Boltzmann transport, 2 runs (13 atoms): 5 s (12 bands, 93 irreducible k-points) and 5 s (14 bands, 228 irreducible k-points) on 4 vCPUs (Intel Xeon).", "Together these used 77 vCPU-minutes."]}}